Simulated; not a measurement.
{"formula": "YPO4", "space_group": "P2_1/c", "property": "surface energy and band edges", "of": {"face": "(0 1 1)", "termination": "O, with O at 0.64 Å and YP at 1.05 Å beneath it as cut"}, "method": {"name": "r²SCAN on a slab, with HSE06 for the band edges that are marked so", "program": "dft", "known_error": "In our tests on ten faces, ionisation energies were on average 0.4 eV off in HSE06 and 0.8 in r²SCAN, and up to 1.1 and 1.7 too low (MgO), and seven faces' affinities 0.3 and 0.4 eV off on average, and up to 0.9 and 1.2; the surface energy is untested."}, "notes": ["The band edges are the crystal's own, and leave out the face's states in the gap.", "The cut isn't flat, but goes round some atoms.", "The cut breaks 13.7 Y–O (2.35 to 2.53 Å) bonds per nm², for the two new faces together.", "The slab is bare and stoichiometric. A learned potential (PET-OMat) chose its cut and starting positions, from which r²SCAN relaxed it, with its middle held. A reconstruction may have been missed.", "The remaining notes are on the crystal's structure and ground state.", "The gap in r²SCAN is typically 20 to 30% too narrow, by our tests."], "caution": "Some of these results are doubtful; see the notes after them.", "values": {"surface_energy_J_per_m2": 0.62, "ionisation_energy_eV": 7.72, "electron_affinity_eV": 1.32, "ionisation_energy_hse06_eV": 8.56, "electron_affinity_hse06_eV": 0.94, "gap_at_face_eV": 6.13, "filled_surface_states_above_valence_top_eV": 0.27, "tensile_surface_stress_averaged_over_directions_N_per_m": 1.9, "outer_atoms_move_out_from_slab_middle_A": {"O": 0.01}}, "structure": {"cell": {"a": 6.292, "b": 6.777, "c": 7.912, "beta": 126.18}, "sites": [["Y", "4e", 0.1887, 0.1522, 0.2816], ["P", "4e", 0.311, 0.6603, 0.1981], ["O", "4e", 0.1208, 0.6616, 0.6144], ["O", "4e", 0.1807, -0.0014, 0.7475], ["O", "4e", 0.3447, 0.5993, 0.028], ["O", "4e", 0.4054, 0.2085, 0.1178]], "relaxed_in": "r²SCAN", "starting_structure": "a calculated one from the Materials Cloud three-dimensional crystals database, as copied in the data set Massive Atomic Diversity", "slab": {"atoms": 120, "thickness_A": 23.2, "surface_cell": {"a": 6.29, "b": 9.45, "gamma": 80.1}}}, "ground_state": {"method": "r²SCAN", "program": "dft", "energy_above_hull_meV_per_atom": 38, "magnetic_order": "none"}, "notes_on_the_results": {"notes": ["The gap is wider than any in our tests, so the band edges may be off by more than in those.", "The remaining notes are on the crystal's structure and ground state.", "The crystal lies 38 meV per atom above another structure of this formula, a measured one (COD 1530427) in space group I4_1/amd."]}, "run_times": {"this_property": ["The learned potential PET-OMat, first guess at the structure, which DFT may not use (24 atoms): 17 s on 4 vCPUs (Intel Xeon).", "The learned potential PET-OMat, screening and relaxations of candidate slabs, 3 runs (at most 128 atoms): from 2.5 min (1 face) to 12 min (15 faces) on 16 vCPUs (Intel Xeon), summing to 17 min.", "r²SCAN relaxation in a fixed cell, 8 runs (cell with vacuum): from 21 s (72 atoms, 9 k-points, 5 steps) to 54 s (120 atoms, 6 k-points, 5 steps) on 16 vCPUs, summing to 4.9 min.", "r²SCAN single point, 9 runs (cell with vacuum): from 19 s (72 atoms, 4 k-points) to 59 s (120 atoms, 12 k-points) on 16 vCPUs (Intel Xeon), summing to 4.3 min.", "r²SCAN single point, 6 runs: from 15 s (24 atoms, 48 k-points) to 30 s (48 atoms, 4 k-points, cell with vacuum) on 4 vCPUs (Intel Xeon), summing to 2.2 min.", "r²SCAN single point with band energies, 4 runs (cell with vacuum): from 49 s (72 atoms, 16 k-points, bands at 20 k-points) to 2.7 min (120 atoms, 12 k-points, bands at 17 k-points) on 16 vCPUs (Intel Xeon), summing to 5.5 min.", "r²SCAN single point with band energies, 2 runs (24 atoms, bands at 1 k-point): 9 s (3×3×3 k-mesh) and 12 s (30 k-points) on 4 vCPUs (Intel Xeon).", "HSE06 single point with band energies (24 atoms, 3×3×3 k-mesh, bands at 3 k-points): 21 s on 16 vCPUs (Intel Xeon).", "HSE06 single point, 4 runs (4 k-points, cell with vacuum): from 39 s (48 atoms) to 80 s (72 atoms) on 16 vCPUs (Intel Xeon), summing to 3.6 min.", "Together these used 9.8 vCPU-hours.", "These runs were for 4 cuts of its faces together."]}}